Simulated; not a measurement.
{"formula": "Mg2InVO6", "space_group": "R3", "property": "large polarons", "method": {"name": "r²SCAN, by Fröhlich's model and Feynman's solution of it, from the band masses, the Born charges and the vibrations at Γ", "program": "dft", "known_error": "In our tests on six simple semiconductors and halides, the electrons' coupling lay within 20% of the value that follows from measurements in five (listed by Devreese, arXiv:cond-mat/0004497) and was half of it in CuCl (whose measured phonon we took from memory), and holes, edges of d or f bands and compounds of Pb, Bi or Po weren't tested."}, "notes": ["Spin–orbit coupling is left out. Where an edge is made of the levels of In, other than s levels, it can change that carrier's mass severalfold, and the other values change with the mass.", "Masses are in electron masses, at the polar phonons' energy from each band edge, and α is the Fröhlich coupling. The model leaves out short-range forces, which can trap a carrier whatever its α.", "Here k is in the reciprocal vectors of the cell that is given.", "The remaining notes are on the crystal's structure and ground state.", "In our tests on thirteen oxides of pentavalent V, the gap in r²SCAN was from 13% narrower than the measured one to 30% wider, and more often wider."], "caution": "Some of these results are doubtful; see the notes after them.", "structure": {"cell": {"a": 5.16, "c": 13.819}, "sites": [["Mg", "3a", 0, 0, 0], ["Mg", "3a", 0, 0, 0.4955], ["In", "3a", 0, 0, 0.7158], ["V", "3a", 0, 0, 0.2069], ["O", "9b", 0.0104, 0.3711, 0.9304], ["O", "9b", 0.0117, 0.7209, 0.1054]], "relaxed_in": "r²SCAN", "starting_structure": "a calculated one from the Alexandria database"}, "values": {"electron_frohlich_coupling": null, "electron_polaron_binding_meV": null, "electron_polaron_mass_m_e": null, "hole_frohlich_coupling": 2.97, "hole_polaron_binding_meV": 230, "hole_polaron_mass_m_e": 4.4, "mean_longitudinal_polar_phonon_meV": 75}, "ground_state": {"method": "r²SCAN", "program": "dft", "energy_above_hull_meV_per_atom": 102, "magnetic_order": "none"}, "notes_on_the_results": {"notes": ["ε∞ is 5.04 and ε₀ is 19.1, and 1/ε∞ − 1/ε₀, as a mean over directions, is 0.146. The longitudinal polar modes that screen most lie between 40 and 96 meV.", "Electrons, at the zone-boundary point k = (0, 0, 1.5): the conductivity mass is 2.7, and α uses ⟨√m⟩² = 2.3. Summed over the polar modes, α is 3.05, and with a mean phonon of 74 meV the length √(ħ/2mω) is 4.7 Å. The polaron is bound by 237 meV, and its mass is 5.4. So heavy a carrier, with so short a length, may really be a small polaron, which this model doesn't describe. None of these numbers for the electrons counts as a value, since in r²SCAN another valley at the zone-boundary point k = (0, 0.5, 1), or a flat stretch of the band, lies within 0.05 eV of their edge, and the model leaves that out.", "Holes, at a point near k = (0, 0, 0.71): the conductivity mass is 2.3, and α uses ⟨√m⟩² = 2.1. Summed over the polar modes, α is 2.97, and with a mean phonon of 74 meV the length √(ħ/2mω) is 4.9 Å. The polaron is bound by 230 meV, and its mass is 4.4. By direction and band, the masses run from about 1.6 to 6.5 or more, so one mass stands for them only roughly. So heavy a carrier, with so short a length, may really be a small polaron, which this model doesn't describe.", "Each band within 0.12 eV of an edge is calculated out to 0.4 Å⁻¹ from it, and interpolated smoothly between the calculated directions. The conductivity mass is from the carriers' mean squared speed in those bands, by Boltzmann's weights. Their kT is set to two fifths of the phonons' energy, so that a parabolic band's current would be carried at that energy.", "For the coupling and the range of masses, a band is taken as a parabola in each direction, which understates α and the polaron's mass where it flattens further out. Where it doesn't reach the phonons' energy, the parabola is fitted where it comes nearest to that, and is rough. In the coupling, a split-off band counts by its Boltzmann factor at 300 K, or is left out if it's over 0.04 eV away and flat in some direction. A polaron's mass is the conductivity mass times the factor that Feynman's whole solution gives for the ellipsoid that best fits its band."]}, "run_times": {"this_property": ["r²SCAN DFPT Γ-point phonons, permittivity and Born charges with their ground state (10 atoms, 162 k-points, further k-points of its own for the field's response): 28 s on 16 vCPUs (Intel Xeon).", "r²SCAN single point with band energies, 5 runs (10 atoms, 98 k-points): from 5 s (bands at 1 k-point) to 30 s (bands at 134 k-points) on 4 vCPUs (Intel Xeon), summing to 66 s.", "r²SCAN single point with band energies (10 atoms, 98 k-points, bands at 169 k-points): 29 s on 4 vCPUs (Intel Xeon).", "Together these used 14 vCPU-minutes."]}}